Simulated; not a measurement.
{"formula": "Rb2K2V2O7", "space_group": "C2/m", "property": "spin–orbit splittings at the band edges", "method": {"name": "r²SCAN with spin–orbit coupling", "program": "dft", "known_error": "In our tests on 11 semiconductors with no atom heavier than tellurium, r²SCAN's split-off energies were typically 5% under the measured ones (in Carrier and Wei, arXiv:cond-mat/0403409), while its gaps are usually too narrow, and its spin splittings have had only one test against measurement (Sakano et al., arXiv:1205.3005)."}, "notes": ["The bands, and so the gap, were made self-consistent with spin–orbit coupling, with no atom moved.", "The crystal has an inversion, which with time reversal keeps every level twofold, so no band's spins are split.", "Coordinates of k are in the reciprocal axes of the conventional cell.", "The remaining notes are on the crystal's structure and ground state.", "In a chromate or an alkali metal's vanadate, the gap in r²SCAN can be too wide, as four were by 15 to 23% in our tests."], "caution": "The crystal's structure or ground state is in some doubt; see the notes after the results.", "structure": {"cell": {"a": 10.665, "b": 6.38, "c": 7.284, "beta": 103.08}, "sites": [["Rb", "2a", 0, 0, 0], ["Rb", "2c", 0, 0, 0.5], ["K", "4i", 0.318, 0, 0.3028], ["V", "4i", 0.3629, 0, 0.8004], ["O", "2b", 0, 0.5, 0], ["O", "4i", 0.2224, 0, 0.868], ["O", "8j", 0.125, 0.2843, 0.3275]], "relaxed_in": "r²SCAN", "starting_structure": "a calculated one from the Open Quantum Materials Database"}, "values": {"r²SCAN_gap_without_the_coupling_eV": 3.87, "r²SCAN_gap_with_the_coupling_eV": 3.87, "valence_top_at": "Γ", "conduction_bottom_at": "zone-boundary point k = (1, 0, 0)", "valence_spin_splitting_meV": 0, "valence_spin_splitting_coefficient_α_eV_Å": 0, "conduction_spin_splitting_meV": 0, "conduction_spin_splitting_coefficient_α_eV_Å": 0}, "ground_state": {"method": "r²SCAN", "program": "dft", "energy_above_hull_meV_per_atom": 28, "magnetic_order": "none"}, "notes_on_the_results": {"notes": ["Without the coupling, neither edge is a threefold level that lies clear of the other bands, so no split-off energy is given.", "The remaining notes are on the crystal's structure and ground state.", "The crystal lies 28 meV per atom above another structure of this formula, one from OQMD in space group C2/m too but with its atoms arranged differently."]}, "run_times": {"this_property": ["r²SCAN+SOC single point with band energies (13 atoms, 48 k-points, with a search for the band edges over many further k-points): 9 s on 16 vCPUs (Intel Xeon)."]}}